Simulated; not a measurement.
{"series": "Al(CH2CHCH2)(CH3)* → Al(CH3)* + CH2CHCH2*, on the clean faces of conductors", "what_changes": "the face", "about": "These values are gathered from the members' own records, and the series may have further members that aren't given here. A pair of members is compared in the methods that have both. The methods disagree on it if two put it in opposite orders, each by more than any stated margin, and it's otherwise too close to tell if one is within that margin. Signs are counted likewise. A percentage is null where the mean size is within the margin. Agreement between methods doesn't show that they're right.", "quantities": [{"quantity": "the reaction's energy, in eV", "methods_and_checks": ["Plane-wave PAW DFT. rev-vdW-DF2 made the structures and vibrations, from starts that learned potentials proposed, and r²SCAN+rVV10, optB88-vdW and RPBE are single points on those structures. optB88-vdW is close kin to rev-vdW-DF2, so their agreement shows little, and RPBE has no dispersion, so it binds large fragments too weakly. A star marks what is adsorbed. Each fragment is alone in its cell on a clean face, where a film that grows is crowded and rough. Energies are electronic, with no zero-point energy unless they say so. Against 9 binding energies of H, O and small molecules on Ru, Rh and Ir, derived from measurements, the mean absolute error was 0.33 eV (29% of the mean size) in rev-vdW-DF2, 0.49 (43%) in r²SCAN+rVV10, 0.33 (29%) in optB88-vdW and 0.29 (25%) in RPBE. In rev-vdW-DF2, all of them were too strong. RPBE's error is mostly that of NH₃ and two alkanes, which it binds too weakly or not at all. In rev-vdW-DF2, 7 differences between them of over 0.2 eV (0.61 on average) were 25% off, and 100% had the right sign. So rev-vdW-DF2 missed our pass mark (0.2 eV and 25%, with differences under 50% off and 85% right in sign). Trends between faces are barely tested. No measured case had a halogen, a precursor or a large ligand, or was on Mo or a compound. In all 26 whole reactions that were checked against tabulated enthalpies (of metal halides, carbonyls and RuO₄), all four methods put the way from the gaseous precursor to the film too far uphill, by a mean 1.6 to 1.9 eV a molecule (47% to 57% of the mean size). Their spread doesn't show this error, and how it's shared among the steps is unknown."], "members": [{"member": "CoAl(110)", "rev-vdW-DF2": -0.24, "r²SCAN+rVV10": -0.21, "optB88-vdW": -0.24}, {"member": "IrAl(110)", "rev-vdW-DF2": -0.56, "r²SCAN+rVV10": -0.56, "optB88-vdW": -0.52, "RPBE": -0.64}, {"member": "NiAl(100)", "rev-vdW-DF2": -1.09, "r²SCAN+rVV10": -1.19, "optB88-vdW": -1.07, "RPBE": -1.22}, {"member": "NiAl(110)", "rev-vdW-DF2": 0.0, "r²SCAN+rVV10": -0.1, "optB88-vdW": 0.09, "RPBE": 0.08}, {"member": "Ni₂Al₃(10-11)", "rev-vdW-DF2": -0.65, "r²SCAN+rVV10": -0.59, "optB88-vdW": -0.71, "RPBE": -0.8}, {"member": "RhAl(110)", "rev-vdW-DF2": -0.49, "r²SCAN+rVV10": -0.49, "optB88-vdW": -0.46, "RPBE": -0.55}]}, {"quantity": "the barrier, as the rise from the reactants to the highest of them, the top and the products, in eV", "methods_and_checks": ["Plane-wave PAW DFT. rev-vdW-DF2 made the structures and vibrations, from starts that learned potentials proposed, and r²SCAN+rVV10, optB88-vdW and RPBE are single points on those structures. optB88-vdW is close kin to rev-vdW-DF2, so their agreement shows little, and RPBE has no dispersion, so it binds large fragments too weakly. A star marks what is adsorbed. Each fragment is alone in its cell on a clean face, where a film that grows is crowded and rough. Energies are electronic, with no zero-point energy unless they say so. Against 15 barriers of small molecules on Ru, Rh, Ir and NiAl, derived from measurements (three are those of functionals that match molecular beams, one of them RPBE), the mean absolute error was 0.41 eV (46% of the mean size) in rev-vdW-DF2, 0.50 (55%) in r²SCAN+rVV10, 0.35 (39%) in optB88-vdW and 0.16 (18%) in RPBE. On average rev-vdW-DF2 put the 7 from the gas 0.56 eV (77%) too low, the 5 splittings on the surface 0.29 eV (31%) too low and the 3 recombinations 0.28 eV (22%) too high. In rev-vdW-DF2, 29 differences between them of over 0.2 eV (0.87 on average) were 58% off, and 86% had the right sign. So rev-vdW-DF2 missed our pass mark (0.2 eV and 25%, with differences under 50% off and 85% right in sign). RPBE met it. Trends between faces are barely tested. No measured case had a halogen, a precursor or a large ligand, or was on Mo or a silicide. In all 26 whole reactions that were checked against tabulated enthalpies (of metal halides, carbonyls and RuO₄), all four methods put the way from the gaseous precursor to the film too far uphill, by a mean 1.6 to 1.9 eV a molecule (47% to 57% of the mean size). Their spread doesn't show this error, and how it's shared among the steps is unknown."], "members": [{"member": "CoAl(110)", "rev-vdW-DF2": 0.19, "r²SCAN+rVV10": 0.25, "optB88-vdW": 0.17, "RPBE": 0.17}, {"member": "IrAl(110)", "rev-vdW-DF2": 0.23, "r²SCAN+rVV10": 0.23, "optB88-vdW": 0.26, "RPBE": 0.29}, {"member": "NiAl(100)", "rev-vdW-DF2": 0.05, "r²SCAN+rVV10": 0.0, "optB88-vdW": 0.1, "RPBE": 0.12}, {"member": "NiAl(110)", "note": "In DFT a rough band between a minimum of the reactants and one of the products showed no saddle above both, so the top is the highest minimum on it.", "rev-vdW-DF2": 0.2, "r²SCAN+rVV10": 0.03, "optB88-vdW": 0.35, "RPBE": 0.46}, {"member": "Ni₂Al₃(10-11)", "r²SCAN+rVV10": 0.54, "optB88-vdW": 0.25, "RPBE": 0.25}, {"member": "RhAl(110)", "rev-vdW-DF2": 0.1, "r²SCAN+rVV10": 0.09, "optB88-vdW": 0.11, "RPBE": 0.15}]}]}